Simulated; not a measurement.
{"property": "capture of carriers at a defect's level", "host": "β-Ga₂O₃", "formula": "Ga2O3", "space_group": "C2/m", "defect": "Be on a site of Ga next to a vacancy of Ga", "symbol": "Be_Ga–v_Ga", "level": "(0/-1)", "lies_on": "site 1 of Ga's 2 kinds (4 O at a mean 1.84 Å in the crystal) and site 2 of Ga's 2 kinds (6 O at a mean 2.00 Å in the crystal)", "method": "Every value is calculated by DFT, and not measured, in our plane-wave PAW DFT code. Each is under its method's name: the screened hybrid HSE06; DD-r²SCAN, which is r²SCAN with a share of 1/ε∞ = 0.265 of unscreened exact exchange; the middle-range hybrid HISS; or plain r²SCAN, whose gap is too narrow. The cell has 170 sites, on r²SCAN's lattice, with one mean-value k-point and smooth cutoffs centred on 510 eV (HSE06 and HISS) and 540 eV (DD-r²SCAN and r²SCAN). Each charge's start came from a search of many sites, shapes and spins in r²SCAN and HSE06, on an earlier build. HSE06 relaxed those starts. To find two states that a downhill path joins, one charge's structure is then given the other charge and relaxed. Each method relaxed both states at those spins, and followed each along the line through the minima, with closed shells kept unpolarised. Lower electronic states were searched for at both minima's structures, and not at the other points. The points take a looser SCF tolerance than the default, which moved a test's energy by under 0.2 meV. Where the carrier leaves its orbital on the defect, the difference of the two curves is extended as a straight line. Levels have Kumagai and Oba's correction (Phys. Rev. B 89, 195205), and count from that method's own band edges. The ions beyond the cell are added, as a second vibration that a point charge displaces, to the relaxation energies, Huang–Rhys factors, light, barriers and cross-sections. Cross-sections follow Alkauskas, Yan and Van de Walle (Phys. Rev. B 90, 075202), on each method's anharmonic curves. All take HSE06's electron–phonon coupling with the bands within 26 meV of the edge, uncorrected for the cell's charge, and a point charge's Sommerfeld factor at HSE06's harmonic mean mass. That analysis is by our own code. There is no spin–orbit coupling, dispersion term, vibrational entropy or narrowing of the gap by vibrations.", "lab_check": {"result": "This kind missed most of the marks that were set before it was compared with measurements. Only its levels passed. The figures are HSE06's, mostly for Si, Ge and GaN, and no gate oxide or silicon nitride was checked.", "levels": "Passed in HSE06 and DD-r²SCAN, and missed in the other two. 55 of 57 were found, and missed by 0.13 eV on average (10% of the gap), and by up to 0.67. DD-r²SCAN's missed by 0.13, HISS's by 0.18 and r²SCAN's by 0.28. Differences within a host missed by 0.14 eV, which is 90% of their mean size, though those over 0.2 eV had the right sign in 93% of pairs. The only three in oxides (Ga₂O₃ and ZnO) were all about 0.4 eV too shallow (34 to 71% of their depth). HSE06's gaps of GaN and AlN are 8% too narrow, and the other hybrids' 5 to 16% too wide. Oxides' gaps may be further off.", "relaxation_energies": "Missed. 20 were too large by 0.17 eV on average (53% of the measured mean), as an offset and not a factor, and the other hybrids' were larger still. In GaN about 0.07 eV of that comes from how the measured ones are defined. Changes within a host were good to 28%, and those over 0.1 eV had the right sign in 96% of pairs. Ten phonon energies were 37% too low, largely as they leave out the ions beyond the cell.", "light": "Missed. All 16 energies were too low, by 0.45 eV on average (17%; DD-r²SCAN's missed by 12% and HISS's by 11%) and by up to 1.3 in ZnO, though changes over 0.2 eV within a host all had the right sign. Ten widths in GaN were within 11% on average, but their order was unreliable.", "cross_sections": "Missed badly. 30 of 44 got a value. The 16 that release under three times their relaxation energy were off by a median factor of 10, and by up to 10⁵. The other 14 were off by a median factor of about 6,000, and by up to 10¹⁰ or more, nearly all too low, as were all 7 at attractive centres.", "barriers": "Missed. The cross-sections' own had a value for only 11, which missed by 0.02 eV on average, or as much as their size. Of the 16 classical barriers on the curves, 8 were under 0.1 eV, and the rest were 0.12 to 2.3 eV. So a high barrier or a small cross-section here doesn't show that the real capture is slow."}, "known_error": "A random sample, of 69 levels of 25 defects, was repeated in HSE06 in a cell about twice as large, at one k-point. In gaps over 2 eV the levels moved by 0.3% of the gap on average, the relaxation energies by 1.5% of their mean and the barriers by 5% of theirs. In narrower gaps those were 1.3%, 7% and 27%, the last mostly in a few cases. Cross-sections typically moved under twofold, but at worst by over 10⁵ (in Ge). By the later, fuller set of those repeats, about one in nine distances between the minima, and one in seven Huang–Rhys factors, moved by 10% or more. Searching 26 crossings in all coordinates changed their barriers by about 20% of their mean, and lowered 5 by over 0.1 eV. In a small cell, VASP's HSE06 repeated 172 sums of the two relaxation energies to 0.3% of their mean in the wider gaps, and to 0.5% in the narrower. In one more it ended in another electronic state, and was 55% higher. A barrier that rests on an extended curve is rough. Searching 61 defects again, with three times the random moves, found a lower state at 7 of their 183 stable charges (4%).", "definitions": "Q is the mass-weighted distance along the straight line from the higher charge's minimum (x = 0) to the lower's (x = 1). A charge's relaxation energy is its energy at the other's structure above its own minimum. Its phonon energy is from the cell's curvature along Q about that minimum, and its Huang–Rhys factor counts the phonons in its relaxation. A barrier on the curves is the least classical energy at which the two states meet, with the carrier at its band's edge. Tunnelling or a crossing off the line can make a real activation energy far lower, and a repulsive centre's field adds to it. Marcus's is (released − λ)²/4λ, for the mean relaxation energy λ, where the two are within twofold. A capture is inverted if it releases more than the final charge's relaxation energy. Light's energies are vertical ones, between the level and that band's edge. They're given where they lie in the gap and both charges keep the carrier on the defect, and don't show that it glows. A width is at half height, for a Gaussian. It takes one vibration along the line for all those in the cell, and so is narrower than they would give wherever soft and stiff ones both take part. A cross-section is for direct capture by many phonons alone, into one final structure, and is the coefficient over √(3kT/m), with the density-of-states mass. It leaves out capture through excited or hydrogen-like states, other vibrations, Auger capture and light, so a real one can be far larger. The carrier is taken to be in its band, though many oxides trap holes by themselves. A host's atom between the sites, with an empty site beside it, has sometimes just swung aside by about 1 Å, with its bonds whole. A small v is a vacancy.", "notes_with_values_in_HSE06_unless_they_name_another_method": ["In this host HSE06 traps a hole with no defect, about 0.24 eV from its band's edge. So a defect binds one only by as much as its level is deeper than that.", "Some of these results are doubtful; see the notes after them."], "band_gap_eV": {"HSE06": 4.21, "DD-r²SCAN": 5.54, "HISS": 5.39, "r²SCAN": 3.02}, "level_above_valence_band_eV": {"HSE06": 1.34, "DD-r²SCAN": 1.85, "HISS": 1.89, "r²SCAN": 0.41}, "distance_between_the_minima_u½Å": {"HSE06": 6.01, "DD-r²SCAN": 6.09, "HISS": 6.18, "r²SCAN": 5.72}, "longest_move_of_an_atom_Å": {"HSE06": 0.74, "DD-r²SCAN": 0.77, "HISS": 0.8, "r²SCAN": 0.69}, "part_of_each_relaxation_energy_from_ions_beyond_the_cell_eV": 0.3, "states": [{"charge": 0, "net_spin_μB": 0, "structure_in_HSE06": "One O lies 0.95 Å from a 4-fold site of Ga, with 2 O at 1.42 to 1.43 Å and 1 Ga at 2.17 Å. One Ga lies between the sites, with 5 O at 1.82 to 2.08 Å. One Be lies 0.82 Å from a 6-fold site of Ga, with 3 O at 1.54 to 1.59 Å. A 4-fold site of Ga is empty, 4.02 Å from the O, 1.53 Å from the Ga and 3.02 Å from the Be. A 3-fold site of O is empty, 1.49 Å from the O, 2.41 Å from the Ga and 2.60 Å from the Be. The two empty sites are 3.51 Å apart. Of the host's other atoms, these have drawn apart: Ga–O from 1.94 to 2.81 Å.", "relaxation_energy_eV": {"HSE06": 1.88, "DD-r²SCAN": 2.18, "HISS": 2.46, "r²SCAN": 0.85}, "phonon_energy_meV": {"HSE06": 64, "DD-r²SCAN": 65, "HISS": 70, "r²SCAN": 54}, "Huang_Rhys_factor": {"HSE06": 29.0, "DD-r²SCAN": 33.0, "HISS": 34.0, "r²SCAN": 14.0}}, {"charge": -1, "net_spin_μB": 1, "structure_in_HSE06": "One Ga lies between the sites, with 5 O at 1.87 to 1.99 Å. One Be lies 0.80 Å from a 6-fold site of Ga, with 3 O at 1.54 to 1.61 Å. A 4-fold site of Ga is empty, 1.64 Å from the Ga and 3.00 Å from the Be. A 4-fold site of Ga is empty, 2.00 Å from the Ga and 3.87 Å from the Be. The two empty sites are 3.62 Å apart. Those two atoms are 3.03 Å apart. Of the host's other atoms, these have drawn together: O–O from 2.96 to 1.29 Å. Of the host's other atoms, these have drawn apart: O–Ga from 2.01 to 2.73 Å and O–Ga from 2.08 to 2.91 Å.", "relaxation_is_a_rough_one_from_an_extended_curve_in": "HSE06, DD-r²SCAN, HISS and r²SCAN", "relaxation_energy_eV": {"HSE06": 4.59, "DD-r²SCAN": 4.97, "HISS": 5.35, "r²SCAN": 3.94}, "phonon_energy_meV": {"HSE06": 46, "DD-r²SCAN": 48, "HISS": 49, "r²SCAN": 43}, "Huang_Rhys_factor": {"HSE06": 97.0, "DD-r²SCAN": 100.0, "HISS": 110.0, "r²SCAN": 89.0}}], "electron_capture": {"reaction": "Be_Ga–v_Ga(0) + e⁻ → Be_Ga–v_Ga(-1)", "centre": "neutral", "energy_released_eV": {"HSE06": 2.87, "DD-r²SCAN": 3.69, "HISS": 3.51, "r²SCAN": 2.62}, "barrier_rests_on_an_extended_curve_in": "DD-r²SCAN and r²SCAN", "no_cross_section": "No usable electron–phonon coupling was obtained."}, "hole_capture": {"reaction": "Be_Ga–v_Ga(-1) + h⁺ → Be_Ga–v_Ga(0)", "centre": "attractive", "energy_released_eV": {"HSE06": 1.34, "DD-r²SCAN": 1.85, "HISS": 1.89, "r²SCAN": 0.41}, "barrier_on_the_curves_eV": {"DD-r²SCAN": 0.08}, "no_cross_section": "No usable electron–phonon coupling was obtained."}, "agreement_between_methods": {"the_level_lies": {"in the gap's lower half": "HSE06, DD-r²SCAN, HISS and r²SCAN"}, "the_lower_barrier_on_the_curves_is": {"the hole's": "HSE06, DD-r²SCAN and HISS", "neither, within 0.05 eV or both too high": "r²SCAN"}, "the_electron's_capture_is": {"not inverted": "HSE06, DD-r²SCAN, HISS and r²SCAN"}, "the_hole's_capture_is": {"not inverted": "HSE06, DD-r²SCAN, HISS and r²SCAN"}, "range_of_λ_among_the_hybrids_as_percent_of_its_mean": 19}, "atoms_in_HSE06": {"orbital_that_takes_the_carrier": "By Löwdin's projections at x = 0.43 and one k-point, which can make like atoms differ, it has 36% on O1 (mostly p), 36% on O3 (mostly p) and 14% on O2 (mostly p), and 1% on the half of the atoms that is furthest from the defect.", "bonds_and_near_distances_that_change_most_Å_from_0_to_-1": ["O1–O3 1.427 → 2.583", "Ga3–O3 2.806 → 1.893", "O2–Ga5 2.095 → 2.728", "Ga4–O3 2.247 → 1.902", "Ga2–O1 2.167 → 1.965", "Ga1–O3 2.078 → 1.940", "O1–O2 1.42 → 1.29", "O4–O10 3.498 → 3.555", "O8–O7 2.945 → 2.986", "O4–O7 3.128 → 3.088"], "columns": "atom | place at x = 0, in Å from the defect's middle | move to x = 1, in Å | moments at x = 0 and 1, in μB | Bader charges likewise", "nearest_atoms": ["Ga1 | 0.10 0.90 0.70 | 0.14 -0.01 0.00 | 0.00 0.00 | 2.01 2.02", "Be1 | -1.86 -0.75 -0.80 | 0.03 0.01 0.02 | 0.00 0.00 | 1.75 1.75", "O1 | 2.07 -0.13 -0.67 | -0.51 -0.21 -0.29 | 0.00 0.43 | -0.21 -0.40", "O2 | 2.93 0.48 -1.62 | -0.46 -0.22 -0.03 | 0.00 0.49 | -0.64 -0.35", "O3 | 2.14 0.48 0.61 | -0.04 0.34 0.66 | 0.00 0.01 | -0.65 -1.33", "O4 | -1.44 0.61 -0.21 | 0.09 -0.01 -0.01 | 0.00 0.00 | -1.47 -1.48", "O5 | -1.50 -2.12 -0.11 | -0.03 -0.01 0.01 | 0.00 0.00 | -1.47 -1.48", "O6 | -3.09 -0.77 -1.82 | 0.02 0.01 0.01 | 0.00 0.00 | -1.47 -1.47", "O7 | 0.08 2.25 1.97 | -0.07 0.02 0.02 | 0.00 0.00 | -1.32 -1.34", "O8 | 0.14 -0.68 1.76 | -0.04 -0.02 0.03 | 0.00 0.00 | -1.33 -1.34", "O9 | 0.58 2.17 -0.74 | 0.03 0.04 -0.01 | 0.00 0.00 | -1.33 -1.33", "O10 | -2.49 0.75 3.12 | -0.01 -0.01 0.02 | 0.00 0.00 | -1.32 -1.31", "Ga2 | 2.03 -2.30 -0.55 | -0.10 0.06 -0.04 | 0.00 0.01 | 1.97 1.96", "Ga3 | 1.85 2.49 2.55 | 0.04 -0.16 -0.15 | 0.00 0.00 | 2.00 2.02", "Ga4 | 1.89 -0.86 2.39 | 0.01 0.15 -0.02 | 0.00 0.00 | 2.03 2.03", "Ga5 | 4.97 0.71 -1.17 | 0.15 0.03 -0.01 | 0.00 0.01 | 2.04 2.02"]}, "curves_in_HSE06": {"columns": "x | Q in u½Å | the cell's energy in eV above its own minimum, of Be_Ga–v_Ga(0) | of Be_Ga–v_Ga(-1). Brackets mark a point that the curve leaves out, as one charge's electrons are changing their state there or before it, and a dash one that wasn't obtained.", "points": ["-0.30 | -1.80 | 2.669 | (6.235)", "-0.24 | -1.43 | 1.452 | (5.019)", "-0.17 | -1.02 | 0.626 | (4.193)", "-0.12 | -0.74 | 0.297 | (3.862)", "0.00 | 0.00 | 0.000 | (3.558)", "0.14 | 0.86 | 0.224 | 3.030", "0.29 | 1.72 | 0.642 | 2.040", "0.43 | 2.58 | 1.019 | 1.403", "0.57 | 3.43 | 1.273 | 0.959", "0.71 | 4.29 | 1.414 | 0.531", "0.86 | 5.15 | 1.481 | 0.157", "1.00 | 6.01 | 1.581 | 0.000", "1.14 | 6.85 | 1.893 | 0.199", "1.24 | 7.44 | 2.361 | 0.637", "1.34 | 8.04 | 3.181 | 1.447", "1.43 | 8.60 | 4.389 | 2.658"]}, "host_crystal": {"primitive_cell_Å": ["0.0000 3.0398 0.0000", "-1.3888 0.0000 5.6410", "6.1283 -1.5199 0.0022"], "supercell_matrix": [[-2, -2, -1], [-4, 1, 0], [1, -1, -2]], "nearest_image_Å": 12.6, "means_over_directions_in_r²SCAN": {"optical_permittivity": 3.78, "static_permittivity": 11.0, "mean_longitudinal_optical_phonon_meV": 80}, "masses_of_one_band_and_valley_in_HSE06": {"electron": {"density_of_states": 0.27, "harmonic_mean": 0.27}, "hole": {"density_of_states": 3.7, "harmonic_mean": 3.6}}}, "notes_on_the_results": {"notes_with_values_in_HSE06_unless_they_name_another_method": ["This Be_Ga–v_Ga(0) lies 0.39 eV above the lowest that was found at that charge, and so is metastable. The level between the two charges' lowest states is at 1.73 eV from the valence band's edge.", "The search for starts, in HSE06 or r²SCAN, met a state well under its own lowest Be_Ga–v_Ga(0), at this charge or another, in which the host had rearranged further or another defect had formed. That state wasn't taken as a start.", "At the other charge's structure Be_Ga–v_Ga(0) has a lower electronic state than the one whose values are given: by 0.80 eV in HSE06 (net spin 0 μB), 1.09 eV in DD-r²SCAN (net spin 2 μB), 1.08 eV in HISS (net spin 2 μB) and 0.49 eV in r²SCAN (net spin 2 μB).", "Be_Ga–v_Ga(-1) is never the lowest charge (a negative U), by at least 0.03 eV: 0 and -2 are equal at 1.70 eV from the valence band's edge, though their lowest states and its own aren't all on one kind of site.", "In the search for starts Be_Ga–v_Ga(-1) had another spin within 0.1 eV, so its spin is undecided.", "In r²SCAN the search's lowest Be_Ga–v_Ga(-1) had a net spin of 3 μB, but that method's values here are at HSE06's spin.", "In HSE06, DD-r²SCAN and HISS an atom moves by over 0.6 Å, so one straight vibration describes the change only roughly.", "In r²SCAN a curve has a hump between the minima, so the straight line is a poor path, and its barriers, phonon energies and cross-sections may be far off."]}, "run_times": ["HSE06 relaxation and search for lower electronic states in our DFT code, 4 runs (169 atoms): 26 to 39 s each on one H100.", "HSE06 in our DFT code: both charges' relaxations, the points of both curves, and the searches for lower electronic states (169 atoms): 321 s on one H100.", "HSE06 relaxation of the perfect supercell, and band edges in the primitive cell, in our DFT code (170 atoms): 19 s on one H200.", "DD-r²SCAN in our DFT code: both charges' relaxations, the points of both curves, and the searches for lower electronic states (169 atoms): 406 s on one H100.", "DD-r²SCAN relaxation of the perfect supercell, and band edges in the primitive cell, in our DFT code (170 atoms): 17 s on one H200.", "HISS in our DFT code: both charges' relaxations, the points of both curves, and the searches for lower electronic states (169 atoms): 376 s on one H100.", "HISS relaxation of the perfect supercell, and band edges in the primitive cell, in our DFT code (170 atoms): 51 s on one H200.", "r²SCAN in our DFT code: both charges' relaxations, the points of both curves, and the searches for lower electronic states (169 atoms): 1,391 s on 32 vCPUs (AMD EPYC 9755).", "r²SCAN relaxation of the perfect supercell, and band edges in the primitive cell, in our DFT code (170 atoms): 20 s on 32 vCPUs (AMD EPYC)."]}